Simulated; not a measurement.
{"formula": "Cu3TaS4", "space_group": "P-43m", "property": "Seebeck coefficient against doping and temperature", "of": {"carriers": "holes"}, "method": {"name": "Boltzmann equation at a constant relaxation time, on r²SCAN's bands with spin–orbit coupling", "program": "The DFT code and BoltzTraP2 26.3.1"}, "notes": ["BoltzTraP2 interpolated the bands from 74 k-points that symmetry leaves distinct, and misses further points near the edges by about 1 meV.", "Each mass is that of one parabolic band with as many holes and the same conductivity or Seebeck coefficient.", "While one sign of carrier conducts, the coefficient depends on how the relaxation time changes with energy, and not on its length. The second set of values has scattering in proportion to the density of states, which in doped crystals missed measurements by more, nearly always falling short, and sometimes had the wrong sign.", "Doping only moves the Fermi level in the static crystal's bands, which is crude at 10²¹ per cm³. Phonon drag and polarons are left out, and whether the crystal can be so doped or so heated isn't calculated.", "The remaining notes are on the crystal's structure and ground state.", "r²SCAN puts Cu's and Ag's filled d levels too high, so such a compound's gap is typically 0.6 to 1.1 eV too narrow, and can close."], "caution": "Some of these results are doubtful; see the notes after them.", "structure": {"cell": {"a": 5.493}, "sites": [["Cu", "3c", 0, 0.5, 0.5], ["Ta", "1b", 0.5, 0.5, 0.5], ["S", "4e", 0.2576, 0.2576, 0.2576]], "relaxed_in": "r²SCAN", "starting_structure": "a calculated one from the Materials Project"}, "values": {"net_doping_per_cm3": [1e+18, 1e+19, 1e+20, 1e+21], "seebeck_coefficient_microvolt_per_K": {"300 K": [568, 374, 206, 79], "600 K": [697, 499, 306, 138], "900 K": [761, 563, 366, 183]}, "seebeck_coefficient_with_scattering_by_density_of_states_microvolt_per_K": {"300 K": [445, 254, 108, 29], "600 K": [586, 389, 205, 64], "900 K": [663, 466, 272, 101]}, "conductivity_over_relaxation_time_1e18_per_ohm_m_s": {"300 K": [0.025, 0.25, 2.5, 23], "600 K": [0.022, 0.22, 2.2, 20], "900 K": [0.018, 0.18, 1.8, 16]}, "fermi_level_below_the_valence_band_top_eV": {"300 K": [-0.09, -0.03, 0.04, 0.17], "600 K": [-0.26, -0.14, -0.02, 0.14], "900 K": [-0.47, -0.29, -0.11, 0.09]}, "conductivity_mass_in_electron_masses": {"300 K": [1.1, 1.1, 1.1, 1.2], "600 K": [1.3, 1.3, 1.3, 1.4], "900 K": [1.6, 1.6, 1.6, 1.8]}, "seebeck_mass_in_electron_masses": {"300 K": [1.8, 1.8, 2.2, 2.7], "600 K": [2.4, 2.4, 2.5, 2.7], "900 K": [2.6, 2.6, 2.7, 2.8]}, "highest_power_factor_over_relaxation_time_1e10_W_per_m_K2_s": {"300 K": 15, "600 K": 37, "900 K": 52}, "doping_at_that_power_factor_per_cm3": {"300 K": 5e+20, "600 K": 9e+20, "900 K": 1e+21}, "seebeck_coefficient_at_that_power_factor_microvolt_per_K": {"300 K": 106, "600 K": 148, "900 K": 183}, "gap_of_these_bands_eV": 2.04}, "ground_state": {"method": "r²SCAN", "program": "dft", "energy_above_hull_meV_per_atom": 0, "magnetic_order": "none"}, "notes_on_the_results": {"notes": ["The bands have a gap of 2.04 eV, against a gap of 2.09 eV without spin–orbit coupling.", "Within 0.3 eV of their top, the valence bands have maxima at R (one valley), at R (one valley, shared by 2 bands, 0.05 eV lower) and at Γ (one valley, 0.28 eV lower). Valleys with a barrier of under 15 meV between them count as one.", "The highest power factor is sought among the dopings of 10¹⁷ to 10²¹ per cm³ that give the coefficient the carriers' own sign, and leave the Fermi level within 0.5 eV of the gap. At 900 K it is still rising at one of those limits."], "on_the_method": {"known_error": "In our only tests with gaps over 1 eV in r²SCAN, on three oxides and TiCoSb, whose gaps reach 2.2 eV, it fell short of all 14 measured coefficients, typically by a third."}}, "run_times": {"this_property": ["r²SCAN+SOC single point with band energies, 2 runs (8 atoms, 54 k-points): 20 s (bands at 11 k-points) and 25 s (bands at 19 k-points) on 4 vCPUs (AMD EPYC).", "r²SCAN+SOC single point with band energies (8 atoms, 54 k-points, bands at 84 k-points): 21 s on 16 vCPUs (AMD EPYC).", "BoltzTraP2, band interpolation and Boltzmann transport (8 atoms, 22 bands, 74 irreducible k-points): 7 s on 4 vCPUs (AMD EPYC).", "BoltzTraP2, band interpolation and search for valleys (8 atoms, 22 bands, 74 irreducible k-points): 2 s on 4 vCPUs (AMD EPYC).", "Together these used 9.2 vCPU-minutes."]}}